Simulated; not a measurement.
{"formula": "Li2HfAl9", "space_group": "P4/mmm", "property": "optical response and colour of a metal", "method": {"name": "r²SCAN", "program": "dft", "known_error": "In our tests on 21 metals, its reflectance near 633 nm missed the measured one by 4 percentage points in the median, but by 19 to 28 in copper, TiN and AuAl₂, and in an earlier test by 38 in VN."}, "notes": ["The spectrum is that of independent particles, without local fields or spin–orbit coupling. The free electrons' damping isn't calculated, but taken as 0.1 eV. The transitions between bands are smeared by 0.1 eV, and their lifetimes, which would smooth peaks and dips, are left out.", "A reflectance is a flat surface's at normal incidence, and the colour is that of its mirror reflection in daylight. They and ε are means over polarisations. The film is free-standing and has that mean ε, and the sunlight is AM1.5G. The sphere is far smaller than the wavelength, and a value for a range is a mean over photon energy.", "The lowest plasmon is taken as the first energy at which ε₁ rises through zero with an ε₂ under 2, or under 5 if that zero is sharp. The strongest peak of energy loss can lie far higher. Over 8 eV ε₁ often grazes zero, so the plasmon can be many eV wide, and another zero could have counted. Its energy hasn't been tested against measurement."], "values": {"unscreened_plasma_energy_of_free_electrons_eV": 5.59, "least_unscreened_plasma_energy_over_polarisations_eV": 4.58, "polarisation_of_plasmon_and_onset": "across c", "lowest_plasmon_eV": 15.58, "interband_onset_eV": null, "reflectance_percent": {"450 nm": 71, "550 nm": 70, "633 nm": 68, "650 nm": 68}, "permittivity_at_633_nm": {"ε1": -11, "ε2": 37}, "interband_ε2": {"0.5 eV": 52, "0.75 eV": 53, "1 eV": 53, "1.25 eV": 53, "1.5 eV": 51, "2 eV": 35, "3 eV": 21, "5 eV": 4.7}, "plasmonic_quality_−ε1/ε2_at_633_nm": 0.31, "colour_CIELAB": {"L*": 87, "a*": -1, "b*": -1, "C*": 1}, "sunlight_absorbed_by_an_opaque_piece_percent": 30, "daylight_through_a_10_nm_film_percent": 10, "width_of_hyperbolic_range_eV": 0.0, "absorption_of_a_small_sphere_in_water_um2_per_um3": {"400 to 700 nm": 7.7, "700 to 1350 nm": 2.9}, "mean_interband_ε2_from_800_to_2500_nm": 53}, "structure": {"cell": {"a": 4.004, "c": 12.153}, "sites": [["Li", "2g", 0, 0, 0.3366], ["Hf", "1a", 0, 0, 0], ["Al", "1c", 0.5, 0.5, 0], ["Al", "2e", 0, 0.5, 0.5], ["Al", "2h", 0.5, 0.5, 0.3351], ["Al", "4i", 0, 0.5, 0.1731]], "relaxed_in": "r²SCAN", "starting_structure": "a calculated one from the Alexandria database"}, "ground_state": {"method": "r²SCAN", "program": "dft", "energy_above_hull_meV_per_atom": 4, "magnetic_order": "none"}, "notes_on_the_results": {"notes": ["The free electrons' plasma energy is 5.59 eV (6.0 across c and 4.6 along c). The plasmon is given for light polarised across c, where the crystal conducts best. With the transitions between bands, the lowest plasmon lies at 15.58 eV, where that polarisation's ε₁ rises through zero and ε₂, with the free electrons' part, is 0.12.", "For light polarised across c, the ε₂ of the transitions between bands is already over 1 at 0.3 eV, the lowest energy that is looked at, so no onset is given. A clear window, in which it stays under 1 just above the plasmon, is looked for only where the plasmon lies under 5 eV.", "At 633 nm, by axis, ε is −3.4 + 34i across c and −27 + 41i along c. Depending on the polarisation, it reflects 64% across c and 77% along c, a contrast of 13 points.", "The absorption of a small sphere of it in water has no strong, clear peak between 0.5 and 5 eV, but rises to 56 μm² per μm³ by 5 eV. The sphere's plasmon needs ε₁ near −3.5 and a small ε₂.", "From 0.71 eV to 1.47 eV, ε₁ is negative for one polarisation and positive for another. But to count as hyperbolic it has to be larger in size than ε₂ in both, and no such range is 0.05 eV wide. Within that stretch it comes nearest at 1.00 eV, where ε is −9.4 + 48i across c and 13 + 72i along c."]}, "run_times": {"this_property": ["r²SCAN single point with independent-particle optics (12 atoms, 324 k-points, 162-point k-mesh for the optics, 96 bands, k·p interpolation between the k-points): 1.7 min on 4 vCPUs (Intel Xeon)."]}}